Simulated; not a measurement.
{"property": "adsorption energy", "adsorbate": "O", "adsorbate_name": "oxygen atom", "adsorbate_formula": "O", "surface": "TiN(111), with a full layer of NH in the places of the next N", "series": ["Adsorption of single atoms on TiN(111), with a full layer of NH in the places of the next N, changing the element", "Adsorption of OHx on TiN(111), with a full layer of NH in the places of the next N, changing the number of H", "Adsorption of O on NHx-ended nitrides, changing the nitride", "Adsorption of O on TiN(111), changing how the surface is ended"], "definition": "The energy of the slab with one adsorbate, less those of the relaxed clean slab and the free adsorbate, so that a negative one means binding. It has no zero-point, thermal or spin–orbit term.", "method": "Plane-wave PAW DFT, with a dipole correction and Gaussian smearing of 0.2 eV, extrapolated to none. r²SCAN+rVV10 relaxed the slabs at a cutoff of 570 eV with a shifted 2×2 mesh, and their energies are single points with a shifted 3×3 mesh. rev-vdW-DF2, vdW-DF2 and RPBE each relaxed the lowest structure and its references again, with no search of its own (so a looser form may be lower in it) and with the slab scaled to its own lattice, at 510 eV (570 for vdW-DF2). The free adsorbate is in a box, at Γ with 0.01 eV of smearing. The DFT code's cutoffs are the middle of a smooth edge, and its single points have its search for lower electronic states. The slab's runs have no spin, and that with the adsorbate was tested for a magnetic state.", "slab": "The slab was cut from the bulk crystal, with 7 atomic layers, of which 4 are Ti. The lowest 3 are held at the bulk's places. A held layer of O covers its back. Its cell has 48 Ti, 48 N, 12 H and 12 O, and one adsorbate on one side, which is 1.08 per nm².", "search": "The learned potential PET-MAD with D3 and another learned potential proposed poses from 128 starts and 20 further moves. DFT took a few steps in 3 trials, and went on to relax 1. The search didn't look for reactions with the surface or for sites beneath it, which may lie lower. Starts were put in contact, so a barrier may lie between the gas and a structure here.", "known_errors": "This sort of face wasn't checked against measurements. On others r²SCAN+rVV10 mostly bound small adsorbates too strongly, with mean errors of 23% for atoms, radicals and CO on bare metals, 31% for other molecules there and 41% on bare conducting compounds. Against the RPA on its own structures, on Cu, Ru, Mo and TiN, r²SCAN+rVV10 bound molecules more strongly by 0.42 eV on average (44%, in 38 cases), and atoms and radicals by 0.45 eV (12%, in 17). rev-vdW-DF2 did so by 21% and 13%. In 70 random cases, two searches that were at least as thorough as this one differed by over 0.05 eV in five (by up to 1.2 eV, or about 50%), and in a sixth only one of them found a minimum with the molecule whole. So a lower structure is missed in a few per cent or more. In 25 cases, 1.3 to 2 times the area moved the energy by 0.02 eV on average (1%), and 0.19 at most. On ten metallic faces two more held layers moved CO's and O's energies by 0.06 eV on average (2%), and by 0.13 at most.", "notes": ["The full, ordered layer is an idealised ending."], "adsorption_energy_eV": {"r²SCAN+rVV10": -5.1, "rev-vdW-DF2": -5.11, "vdW-DF2": -5.72, "RPBE": -5.08}, "the_same_from_half_of_O2_eV": {"r²SCAN+rVV10": -2.27, "rev-vdW-DF2": -2.02, "vdW-DF2": -3.02, "RPBE": -2.17}, "in_r²SCAN+rVV10": {"geometry": {"about": "A bond here is a distance within 0.4 Å of the sum of two covalent radii, or 0.3 Å with H.", "binding": "It is bonded to 1 Ti of the surface. Within the slab 3 Ti–N bonds opened.", "bonds_to_the_surface": {"adsorbate O to surface Ti (which had 6 N among its neighbours)": {"ang": [1.64], "bond_index_ICOBI": [1.99]}}, "height_of_its_lowest_O_over_the_outermost_N_ang": 2.36, "largest_move_in_the_slab_but_for_H_ang": {"Ti": 1.82}, "shortest_distance_to_its_periodic_images_ang": 10.35}, "parts_of_the_energy_eV": {"straining_the_slab": 3.1, "joining_the_two_in_those_shapes": -8.2}, "rVV10's_term_within_the_whole_eV": 0.05, "bader_charges_e": {"net_on_the_adsorbate's_atoms": -1.0, "at_its_closest_bonds_before_and_after": {"surface Ti (which had 6 N among its neighbours)": [2.0, 2.07]}}, "work_function_clean_and_covered_eV": [2.49, 3.92], "d_band_centre_of_the_clean_site_from_the_fermi_level_eV": {"Ti": 1.08}, "moments_muB": {"free_adsorbate": 2.0, "clean_slab": 0.0, "slab_with_the_adsorbate": 0.0, "of_which_on_the_adsorbate_by_hirshfeld": 0.0}, "vibrations": {"about": "Harmonic and unscaled. The slab is fixed but for atoms bonded to the adsorbate (unless 6.5 or more times as heavy as their partner), so some modes are partly the slab's. The zero-point change is with all of it fixed. The adsorbed list has only modes with over 12% of their kinetic energy on the adsorbate. Modes against the surface are rough, and those under 100 cm⁻¹ aren't listed.", "adsorbed_per_cm": [994], "change_of_zero_point_energy_on_adsorption_eV": 0.08}, "structure": {"about": "In Å, from the slab's nearest atom, with z along the outward normal.", "cell_ang": [[10.347, 0.0, 0.0], [-5.174, 8.961, 0.0], [0.0, 0.0, 27.0]], "adsorbate": ["O 0.00 0.00 1.64"], "nearest_atoms_of_the_slab": ["Ti 0.00 0.00 0.00", "H 2.46 0.00 0.25", "H -1.23 2.13 0.25", "H -1.23 -2.14 0.25", "N 1.90 0.00 -0.59", "N -0.95 1.64 -0.59", "N -0.95 -1.65 -0.60", "H 1.71 2.96 0.25", "H 1.71 -2.97 0.25", "H -3.43 -0.01 0.25", "N 0.88 1.52 -3.07", "N -1.76 0.00 -3.07", "N 0.88 -1.53 -3.07"]}}, "as_the_other_functionals_relaxed_it": {"rev-vdW-DF2": {"lattice_longer_by_percent": 0.1, "bond_from_its_O_to_Ti_ang": 1.65}, "vdW-DF2": {"lattice_longer_by_percent": 2.5, "bond_from_its_O_to_Ti_ang": 1.67}, "RPBE": {"lattice_longer_by_percent": 1.2, "bond_from_its_O_to_Ti_ang": 1.66}}, "orbital_levels_from_the_vacuum_eV": {"about": "An empty level within 1.2 eV of the vacuum is left out.", "r²SCAN+rVV10": {"free_adsorbate": {"highest_filled": -7.89, "lowest_empty": -5.43}}}, "runs_below": "They are those on the slab with its adsorbate, and any that ran out of memory. The references' had like inputs, and are left out with their warnings. The first steps were stopped after six on purpose, which the DFT code can call a failure.", "run_times": ["relaxations with a learned potential, and not DFT, 2 runs (121 atoms): 1 to 9 s each on one shared H100.", "anneals by molecular dynamics, and relaxations with a learned potential, and not DFT (121 atoms): 37 s on one shared H100.", "search for poses with the learned potential PET-MAD-S 1.6.0 and D3 (121 atoms): 417 s on 16 vCPUs (AMD EPYC).", "r²SCAN+rVV10 first steps from several poses in the DFT code (121 atoms): 375 s on 8 vCPUs (AMD EPYC).", "r²SCAN+rVV10 forces at displaced structures, for vibrations, in the DFT code (121 atoms): 652 s on 8 vCPUs (AMD EPYC).", "r²SCAN+rVV10 single point (121 atoms): 673 s on 16 vCPUs (AMD EPYC).", "rev-vdW-DF2 relaxation (121 atoms): 82 s on 8 vCPUs (AMD EPYC).", "rev-vdW-DF2 single point (121 atoms): 73 s on 8 vCPUs (AMD EPYC).", "vdW-DF2 relaxation (121 atoms): 92 s on 8 vCPUs (AMD EPYC).", "vdW-DF2 single point (121 atoms): 116 s on 8 vCPUs (AMD EPYC).", "RPBE relaxation (121 atoms): 69 s on 8 vCPUs (AMD EPYC).", "RPBE single point (121 atoms): 69 s on 8 vCPUs (AMD EPYC)."]}